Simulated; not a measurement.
{"formula": "TaS4I", "space_group": "C2/c", "property": "band gap", "method": {"name": "HSE06, without phonons or spin–orbit coupling, but for the values that name the coupling", "program": "dft", "known_error": "In our tests HSE06 closed several narrow gaps, of up to 0.3 eV, and an optical one of 0.75 eV. A zero can also be false where the real crystal has a lower symmetry."}, "notes": ["The calculation keeps the crystal's symmetry, so it could miss a gap that needs orbitals or charges to order, or atoms to pair."], "caution": "The crystal's structure or ground state is in some doubt; see the notes after the results.", "structure": {"cell": {"a": 9.528, "b": 11.012, "c": 6.217, "beta": 109.22}, "sites": [["Ta", "4e", 0, 0.0004, 0.25], ["S", "8f", 0.0434, 0.1738, 0.5229], ["S", "8f", 0.1766, 0.1093, 0.0893], ["I", "4e", 0, 0.4853, 0.25]], "relaxed_in": "r²SCAN+rVV10", "starting_structure": "a calculated one from the Alexandria database"}, "values": {"band_gap_eV": 0.0, "band_gap_with_spin_orbit_eV": 0.0}, "ground_state": {"method": "r²SCAN+rVV10", "program": "dft", "energy_above_hull_meV_per_atom": 32, "band_gap_eV": 0.0, "band_gap_with_spin_orbit_eV": 0.0, "magnetic_order": "none"}, "notes_on_the_results": {"notes": ["The bands touch, cross or nearly do, so any gap is under 0.05 eV.", "The band edges aren't followed once the gap has closed, so how far the bands overlap or have crossed is unknown.", "When HSE06 is made self-consistent with spin–orbit coupling, any gap is still under 0.05 eV.", "The remaining notes are on the crystal's structure and ground state.", "The crystal's relaxation began in space group P-1 with 12 atoms in the primitive cell, and ended within 0.03 Å of the higher symmetry of space group C2/c.", "The ground state's bands, in r²SCAN+rVV10, touch or overlap only slightly, and that functional can close a real gap."]}, "run_times": {"this_property": ["HSE06 single point with band energies (12 atoms, 60 k-points, bands at 5 k-points): 23 s on 32 vCPUs (Intel Xeon).", "HSE06 single point (12 atoms, 60 k-points): 26 s on 32 vCPUs (Intel Xeon).", "HSE06+SOC single point with band energies (12 atoms, 60 k-points, bands at 4 k-points): 3.5 min on 32 vCPUs (Intel Xeon).", "Together these used 2.3 vCPU-hours."]}}